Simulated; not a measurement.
{"formula": "CuCo5O8", "space_group": "R-3m", "property": "magnetic ordering temperature, exchange couplings and magnons", "method": {"name": "r²SCAN linear response, with a classical Monte Carlo", "program": "The DFT code and UppASD 6.0.2", "known_error": "On insulators it came within a fifth of the measured ordering temperature for 10 of 16 in our first test, but within a quarter for only 3 of 11 in a second, where it gave 0.5 to 5 times the measured one."}, "notes": ["These values belong to the calculated collinear order, which may well not be the real one, and another order would have others.", "The spins are turned slightly, with all the electrons free to relax, and the energy is mapped on E = −Σ J e·e over pairs of unit vectors, so a positive J favours parallel spins.", "The response is on a k-mesh of 108 points, with 292 empty bands and a smearing of 0.05 eV.", "The response leaves out the U with which the crystal was relaxed.", "The model leaves out anisotropy, which can hold a collinear order against a small gain.", "The Curie–Weiss temperature is much rougher than an ordering temperature, and can have the wrong sign where couplings compete.", "A coupling's neighbours are the number of such pairs that an atom of its first site has, on average.", "On Cu, r²SCAN's magnons are probably too high, as Sr₂CuO₂Cl₂'s are by over half.", "An element's sites are numbered as they come in the structure.", "The remaining notes are on the crystal's structure and ground state.", "r²SCAN binds monovalent Cu in oxides too weakly against divalent Cu and the metal, by about 0.1 eV for each Cu atom in our test against measurement. So it makes Cu₂O unstable against CuO and Cu, though the real one is stable.", "r²SCAN+U can choose the wrong magnetic order, or give one to a crystal that really has none."], "caution": "Some of these results are doubtful; see the notes after them.", "values": {"neel_temperature_K": null, "mean_field_temperature_K": null, "curie_weiss_temperature_K": -206, "model_keeps_the_order": false, "magnon_bandwidth_meV": null, "mean_spins_with_what_they_induce_μB": {"Cu": 1.65, "Co1": 2.85}, "chief_couplings": [{"pair": "Cu–Co1", "distance_Å": 3.36, "neighbours": 6, "spins": "opposed", "J_meV": -10.3}, {"pair": "Co1–Co1", "distance_Å": 3.51, "neighbours": 3, "spins": "parallel", "J_meV": -5.1}, {"pair": "Co1–Co1", "distance_Å": 3.53, "neighbours": 1, "spins": "opposed", "J_meV": -4.3}, {"pair": "Co1–Co1", "distance_Å": 5.76, "neighbours": 6, "spins": "opposed", "J_meV": -0.7}, {"pair": "Co1–Co1", "distance_Å": 6.72, "neighbours": 6, "spins": "opposed", "J_meV": 0.8}, {"pair": "Co1–Co1", "distance_Å": 6.72, "neighbours": 3, "spins": "parallel", "J_meV": 0.2}, {"pair": "Cu–Cu", "distance_Å": 5.73, "neighbours": 6, "spins": "parallel", "J_meV": -4.0}, {"pair": "Cu–Cu", "distance_Å": 5.76, "neighbours": 6, "spins": "opposed", "J_meV": -3.6}]}, "structure": {"cell": {"a": 5.727, "c": 14.156}, "sites": [["Cu", "3a", 0, 0, 0], ["Co", "6c", 0, 0, 0.3753], ["Co", "9d", 0.5, 0, 0.5], ["O", "6c", 0, 0, 0.2364], ["O", "18h", 0.1509, 0.8491, 0.0909]], "relaxed_in": "r²SCAN+U (U = 2.3 eV on Co)", "starting_structure": "a calculated one from the Materials Project"}, "ground_state": {"method": "r²SCAN+U", "program": "dft", "energy_above_hull_meV_per_atom": 8, "magnetic_order": "antiferromagnetic"}, "notes_on_the_results": {"notes": ["In this calculation it is an insulator, with a gap of 0.45 eV. That is judged on a k-mesh, between whose points so narrow a gap may close.", "All of one atom's couplings add up to: Cu +57.9, Co1 +12.6 meV. In such a sum each counts as positive where it favours this order. The model fades them out between 7 and 14 Å, and each sum is of the faded ones, though the chief couplings are given whole. In the model, parallel spins lie 49 meV per spin above this order, with the structure held.", "Cooled in UppASD, the model ends in a spiral or canted state, 0.33 meV per spin below this order. That gain is 2.3% of the cooled state's energy. In that state the Cu–Co1 pairs at 3.36 Å that are opposed in this order have a mean cosine of −0.79, and the Co1–Co1 pairs at 3.51 Å that are parallel in this order have a mean cosine of +0.38.", "In a classical Monte Carlo (UppASD) the cooled state orders at 52 K, against 129 K in mean field. Since that state isn't the collinear order that was calculated, neither of its temperatures is given as a value. Couplings from small turns may not hold so far from the calculated order, so they suggest only that turning some spins would lower it.", "With the same couplings, quantum spins that all had one S would have mean-field and Curie–Weiss temperatures (S + 1)/S times as large as these classical ones. But the model's moments differ in size, and if the real spins do too, no such factor holds.", "The remaining notes are on the crystal's structure and ground state.", "The crystal's relaxation began in space group C2/m with 28 atoms in the primitive cell, and ended within 0.03 Å of the higher symmetry of space group R-3m.", "One compound that might be among its lowest competing phases, Cu₅Co₁₉O₃₂ (structure by analogy, space group R3m, with 56 atoms in its primitive cell), went uncalculated, so the energy above the hull may be too low.", "The crystal has moments on Cu, which has no U, and in our tests on such compounds the gap in r²SCAN+U was typically a third of HSE06's."]}, "run_times": {"this_property": ["r²SCAN single point (28 atoms, 64 k-points, spin-polarised, light settings): 77 s on 4 vCPUs (Intel Xeon).", "r²SCAN single point with exchange couplings (28 atoms, 108 k-points, spin-polarised): 11 min on 16 vCPUs (AMD EPYC).", "UppASD, classical Heisenberg Monte Carlo temperature scan with the model's ground state (6 spins and 750 couplings per cell, supercells of some thousands of spins): 11 min on 16 vCPUs (AMD EPYC).", "Together these used 6.1 vCPU-hours."]}}